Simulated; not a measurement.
{"formula": "RbNp2F8", "space_group": "C2/m", "property": "Bader charges", "method": {"name": "r²SCAN+U (U = 1 eV on Np), with Bader's analysis of the density", "program": "our DFT code", "known_error": "In our tests on over 100 crystals, our DFT code's and VASP's mean charges of an element differed by 0.01 e in the median, and by about 0.3 e at most, in perchlorates, where our DFT code's match a calculation with all the electrons."}, "notes": ["A Bader charge is not an oxidation state: in a salt it's usually smaller, and in an alloy it also counts how the atoms share the space.", "Our own script averages the atoms' charges, and gives any maximum of the density on a bond between two like atoms of a non-metal or metalloid to those atoms.", "The values leave out spin–orbit coupling.", "The remaining notes are on the crystal's structure and ground state.", "The ground state's moments on neptunium are the spins alone, without the orbital moments that spin–orbit coupling brings. The real moments on neptunium, and their order, may be quite different, or they may vanish.", "r²SCAN+U can choose the wrong magnetic order, or give one to a crystal that really has none."], "caution": "The crystal's structure or ground state is in some doubt; see the notes after the results.", "structure": {"cell": {"a": 7.193, "b": 11.012, "c": 4.457, "beta": 99.35}, "sites": [["Rb", "2a", 0, 0, 0], ["Np", "4h", 0, 0.3236, 0.5], ["F", "4g", 0, 0.2632, 0], ["F", "4i", 0.3991, 0, 0.2338], ["F", "8j", 0.1908, 0.146, 0.5704]], "relaxed_in": "r²SCAN+U (U = 1 eV on Np)", "starting_structure": "a calculated one from the Alexandria database"}, "values": {"mean_charges_e": {"Rb": 0.92, "Np": 2.65, "F": -0.78}, "mean_basin_volumes_Å3": {"Rb": 24.4, "Np": 16.6, "F": 14.6}}, "ground_state": {"method": "r²SCAN+U", "program": "our DFT code", "energy_above_hull_meV_per_atom": 10, "magnetic_order": "antiferromagnetic", "kind_of_order_is_decided_in_this_method": false}, "notes_on_the_results": {"notes": ["The remaining notes are on the crystal's structure and ground state.", "The magnetic order is undecided, since the lowest states are too close to rank with confidence.", "An order of the f orbitals strains the crystal by up to 0.9% and shifts atoms by up to 0.07 Å, which is averaged out in the structure that is given."]}, "run_times": {"this_property": ["Our DFT code, r²SCAN+U single point with Bader charges (22 atoms, 280 k-points, spin-polarised): 3.9 min on 16 vCPUs (Intel Xeon)."]}}